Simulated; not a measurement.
{"formula": "La3Rh2Ag2Ge4", "space_group": "Immm", "property": "orbital make-up of the electronic states", "method": {"name": "r²SCAN, with Löwdin's projections of the states", "program": "our DFT code", "known_error": "In our tests on 61 crystals, our DFT code and VASP agreed within 0.05 eV on a centre and 1 point on a share nine times in ten, but another choice of orbitals often changes a share by 10 to 60% of itself, and typically moves a centre by 0.1 eV, or by 0.3 for an early metal's d and 0.7 for a metal's p."}, "notes": ["Our DFT code projects the states on free atoms' orbitals, made orthogonal by Löwdin's method, and our own script averages over energy, so counts and shares are approximate.", "A shell's centre is the mean energy of the middle 80% of its filled states, over all its element's atoms, and its marks are the means around their 10% and 90% points. Its count includes its share of the bonds, so a formally empty shell has one too.", "Energies are from the Fermi level, and states are counted down to −12 eV, or −17 for La 5d, Ge 4s and Ge 4p. A shell may have gaps between its marks, so its centre is a mean and needn't be a level. Weight in a distant band can pull a mark far out, and the centre too.", "Densities of states are of both spins, and are converged to about 5%, except beside narrow peaks and in dips. Those at the Fermi level are averaged over about 0.1 eV, so beside a steep edge they take in its tail.", "The rest of the states lies in shells that aren't named, such as most elements' outer s, or in no orbital, as between the atoms. Most metals' empty p shells aren't projected on, so their neighbours' counts and shares take in part of that weight.", "The d shell of La is wide enough to take in part of the neighbours' states, so its weight in the filled states and at the Fermi level can be too high.", "The f shell of La is empty in the free atom, so its count is mixed in from other states, and its weight in the filled states and at the Fermi level depends much on the projection."], "structure": {"cell": {"a": 4.22, "b": 4.357, "c": 25.788}, "sites": [["La", "2a", 0, 0, 0], ["La", "4j", 0.5, 0, 0.3476], ["Rh", "4i", 0, 0, 0.2502], ["Ag", "4j", 0.5, 0, 0.0991], ["Ge", "4i", 0, 0, 0.4513], ["Ge", "4j", 0.5, 0, 0.2001]], "relaxed_in": "r²SCAN", "starting_structure": "a calculated one from the Open Quantum Materials Database"}, "values": {"filled_shells": {"La 5d": {"electrons_per_atom": 2.1, "centre_eV": -2.34, "lower_mark_eV": -7.3, "upper_mark_eV": -0.2}, "La 4f": {"electrons_per_atom": 0.2, "centre_eV": -1.89, "lower_mark_eV": -5.5, "upper_mark_eV": -0.2}, "Rh 4d": {"electrons_per_atom": 8.3, "centre_eV": -2.97, "lower_mark_eV": -4.7, "upper_mark_eV": -1.5}, "Ag 4d": {"electrons_per_atom": 9.7, "centre_eV": -5.59, "lower_mark_eV": -6.1, "upper_mark_eV": -4.7}, "Ge 4s": {"electrons_per_atom": 1.4, "centre_eV": -8.98, "lower_mark_eV": -10.0, "upper_mark_eV": -4.3}, "Ge 4p": {"electrons_per_atom": 2.9, "centre_eV": -2.88, "lower_mark_eV": -5.6, "upper_mark_eV": -0.7}}, "states_at_the_fermi_level_per_eV_per_atom": 0.59, "mean_states_per_eV_per_atom_in_ranges_from_the_fermi_level": {"−1.5 to 0 eV": 0.51, "−0.3 to 0 eV": 0.53, "0 to 0.3 eV": 0.61, "0 to 1.5 eV": 0.53}, "shares_at_the_fermi_level_percent": {"La 5d": 46, "Ge 4p": 21, "Rh 4d": 15, "La 4f": 4, "Ge 4s": 2, "Ag 4d": 2, "the rest": 9}, "states_at_the_fermi_level_per_eV_per_atom_of_its_element": {"La 5d": 1.0, "La 4f": 0.094, "Rh 4d": 0.5, "Ag 4d": 0.068, "Ge 4s": 0.034, "Ge 4p": 0.34}}, "ground_state": {"method": "r²SCAN", "program": "our DFT code", "energy_above_hull_meV_per_atom": 36, "magnetic_order": "none"}, "notes_on_the_results": {"notes": ["Within 1.5 eV of the Fermi level the density of states, per eV and atom and averaged over about 0.1 eV, is highest (0.83) at +0.40 eV. It stays above half of that from −0.68 to +0.83 eV. Within 1.5 eV of the Fermi level it is lowest (0.38) at +1.35 eV."]}, "run_times": {"this_property": ["Our DFT code, r²SCAN single point with density of states (11 atoms, 9×9×9 k-mesh, 16×16×16 k-mesh for the density of states): 74 s on 16 vCPUs (AMD EPYC)."]}}